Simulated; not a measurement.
{"formula": "Ca5ScAu6", "space_group": "Cmmm", "property": "optical response and colour of a metal", "method": {"name": "r²SCAN", "program": "dft", "known_error": "In our tests on 21 metals, its reflectance near 633 nm missed the measured one by 4 percentage points in the median, but by 19 to 28 in copper, TiN and AuAl₂, and in an earlier test by 38 in VN."}, "notes": ["The spectrum is that of independent particles, without local fields or spin–orbit coupling. The free electrons' damping isn't calculated, but taken as 0.1 eV. The transitions between bands are smeared by 0.1 eV, and their lifetimes, which would smooth peaks and dips, are left out.", "A reflectance is a flat surface's at normal incidence, and the colour is that of its mirror reflection in daylight. They and ε are means over polarisations. The film is free-standing and has that mean ε, and the sunlight is AM1.5G. The sphere is far smaller than the wavelength, and a value for a range is a mean over photon energy. The dip is the lowest clear local minimum from 390 to 750 nm, and its place is only rough.", "r²SCAN puts the filled d bands of Au too high, so any transitions from them begin too low, in a true metal by some tenths of an eV.", "The lowest plasmon is taken as the first energy at which ε₁ rises through zero with an ε₂ under 2, or under 5 if that zero is sharp. The strongest peak of energy loss can lie far higher. Over 8 eV ε₁ often grazes zero, so the plasmon can be many eV wide, and another zero could have counted. Its energy hasn't been tested against measurement."], "values": {"unscreened_plasma_energy_of_free_electrons_eV": 5.33, "least_unscreened_plasma_energy_over_polarisations_eV": 4.83, "polarisation_of_plasmon_and_onset": "along c", "lowest_plasmon_eV": 10.92, "interband_onset_eV": null, "reflectance_percent": {"450 nm": 45, "550 nm": 39, "633 nm": 60, "650 nm": 66}, "permittivity_at_633_nm": {"ε1": -5.0, "ε2": 4.6}, "dip_in_reflectance": {"wavelength_nm": 520, "reflectance_percent": 37}, "interband_ε2": {"0.5 eV": 59, "0.75 eV": 31, "1 eV": 11, "1.25 eV": 6.8, "1.5 eV": 5.6, "2 eV": 4.4, "3 eV": 6.4, "5 eV": 5.5}, "plasmonic_quality_−ε1/ε2_at_633_nm": 1.1, "colour_CIELAB": {"L*": 72, "a*": 15, "b*": -2, "C*": 15}, "sunlight_absorbed_by_an_opaque_piece_percent": 32, "daylight_through_a_10_nm_film_percent": 53, "width_of_hyperbolic_range_eV": 0.0, "absorption_of_a_small_sphere_in_water_um2_per_um3": {"400 to 700 nm": 36, "700 to 1350 nm": 5.7}, "mean_interband_ε2_from_800_to_2500_nm": 20}, "structure": {"cell": {"a": 5.018, "b": 15.268, "c": 7.105}, "sites": [["Ca", "2a", 0, 0, 0], ["Ca", "4i", 0, 0.333, 0], ["Ca", "4j", 0, 0.3302, 0.5], ["Sc", "2d", 0, 0, 0.5], ["Au", "4l", 0, 0.5, 0.2799], ["Au", "8n", 0, 0.1548, 0.2612]], "relaxed_in": "r²SCAN", "starting_structure": "a calculated one from the Alexandria database"}, "ground_state": {"method": "r²SCAN", "program": "dft", "energy_above_hull_meV_per_atom": 43, "magnetic_order": "none"}, "notes_on_the_results": {"notes": ["The free electrons' plasma energy is 5.33 eV (5.4 along a, 4.8 along b and 5.7 along c). The plasmon is given for light polarised along c, where the crystal conducts best. That polarisation's ε₁ first rises through zero at 2.25 eV, but with an ε₂ of 7.3 that is too damped to count as a plasmon. The lowest zero that is sharp, or has little loss, is the plasmon at 10.92 eV. By axis, the lowest plasmons are: 7.74 eV (a zero at 2.36 eV is too damped) along a, none under 8 eV (a zero at 3.68 eV is too damped) along b and none under 8 eV (a zero at 2.25 eV is too damped) along c.", "Up to 8 eV, the mean ε₂ of the transitions between bands has local peaks of 9.1 at 2.6 eV and 5.6 at 5.1 eV. For light polarised along c, the ε₂ of the transitions between bands is already over 1 at 0.3 eV, the lowest energy that is looked at, so no onset is given. A clear window, in which it stays under 1 just above the plasmon, is looked for only where the plasmon lies under 5 eV.", "At 633 nm, by axis, ε is −4.9 + 4.7i along a, −6.6 + 4.2i along b and −3.4 + 4.8i along c. Depending on the polarisation, it reflects 60% along a, 70% along b and 51% along c, a contrast of 19 points.", "Between 0.5 and 5 eV, a small sphere of it in water absorbs with its most prominent peak at 2.05 eV, where its cross-section for each volume is 42 μm² per μm³ and ε is −4.6 + 4.3i for the polarisation that absorbs most. By 5 eV that cross-section has risen further, to 56. The sphere's plasmon needs ε₁ near −3.5 and a small ε₂.", "From 6.16 eV to 6.68 eV, ε₁ is negative for one polarisation and positive for another, and that is the widest of several such stretches. But to count as hyperbolic it has to be larger in size than ε₂ in both, and no such range is 0.05 eV wide. Within that stretch it comes nearest at 6.33 eV, where ε is 0.39 + 4.1i along a, 0.14 + 4.6i along b and −0.40 + 4.2i along c."]}, "run_times": {"this_property": ["r²SCAN single point with independent-particle optics (12 atoms, 216 k-points, 108-point k-mesh for the optics, 197 bands, k·p interpolation between the k-points): 3.8 min on 4 vCPUs (Intel Xeon)."]}}